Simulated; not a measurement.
{"series": "Ti through sheets with one metal vacancy", "what_changes": "the sheet", "about": "These values are gathered from the members' own records, and the series may have further members that aren't given here. A pair of members is compared in the methods that have both. The methods disagree on it if two put it in opposite orders, each by more than any stated margin, and it's otherwise too close to tell if one is within that margin. Signs are counted likewise. A percentage is null where the mean size is within the margin. Agreement between methods doesn't show that they're right.", "quantities": [{"quantity": "the barrier for one neutral atom to pass through, from where it lands on the upper face (0 where it falls into the opening; a low one can hide a deep trap, as it leaves out the energy to get away), in eV", "methods_and_checks": ["Plane-wave PAW DFT in our DFT code, on a neutral, free-standing sheet. r²SCAN+rVV10 (in TaS₂ and NbS₂, rev-vdW-DF2) relaxed the minima and paths, which the learned potential PET-MAD-S 1.6 proposed, and the other functionals are single points at its structures. The barriers are unchecked, as we found no measured one for a metal's passage through a known opening. Against related measurements, mostly on supported sheets or bulk crystals, r²SCAN+rVV10 missed two of our marks. Taking a top under the free atom's energy plus 0.3 eV as passable, it gave 4 of 5 reported outcomes (3 of them inferred with DFT's help), but not the only one that was blocked, Au at bilayer silica. For K on graphene it gave a binding 46% (0.46 eV) stronger, and a height just over 7% lower, than those on graphite, against marks of 25% and 7%. It met our marks on 6 bond lengths in graphene's holes (1.2% off on average; 4 are EXAFS fits of N-doped carbon powders) and on adatoms' sites and magnetism (5 of 6 right, but not Co's site). The search can miss a lower path or minimum. A second one, with other random starts and twice the effort, moved 5 of 58 random cases' barriers by over 0.1 eV: one down by 0.4 eV (53%), and four up by 8 to 14%. Another learned potential led DFT to a barrier over 0.1 eV lower in 2 of 27 (by 4 to 5%), and to such a deeper minimum in 1 of 28 (by 7% of its binding). Cells about twice as large moved 10 barriers by 0.05 eV on average (1.5% of their mean, but 45% of the smallest), and their binding energies by up to 7%, though the cases that depend most on the k-mesh weren't among them. In 4 cases VASP, on the same structures, differed by up to 0.02 eV in the barrier (at most 8%) and up to 0.13 eV in the binding energy (29% of that one)."], "members": [{"member": "monolayer 1H-MoSe₂", "note": "From above the atom relaxes as far as it does from below, so no barrier was found on the way in. What holds it back is the depth of its minimum. In r²SCAN+rVV10 the opening holds the atom 9.4 eV more tightly than the perfect sheet does, so getting away costs more than passing.", "r²SCAN+rVV10": 0.0}, {"member": "monolayer 1H-MoS₂", "note": "From above the atom relaxes as far as it does from below, so no barrier was found on the way in. What holds it back is the depth of its minimum. In r²SCAN+rVV10 the opening holds the atom 10.2 eV more tightly than the perfect sheet does, so getting away costs more than passing.", "r²SCAN+rVV10": 0.0}, {"member": "monolayer 1H-MoTe₂", "note": "A trap lies on the path, out of which the atom has to climb about 5.5 eV in r²SCAN+rVV10, more than the barrier from above. In r²SCAN+rVV10 the opening holds the atom 7.6 eV more tightly than the perfect sheet does, so getting away costs more than passing. The top is a crossing of two electronic states, and not a smooth saddle. Other functionals would put that crossing elsewhere, so their single points there are probably too low.", "r²SCAN+rVV10": 0.14, "HSE06+rVV10": 0.07, "rev-vdW-DF2": 0.15, "RPBE": 0.12}, {"member": "monolayer 1H-TaS₂", "note": "From above the atom relaxes as far as it does from below, so no barrier was found on the way in. What holds it back is the depth of its minimum. Another drop stopped further out, at a height of 2.4 Å and 3.9 eV higher in rev-vdW-DF2, and the hop in from there wasn't climbed. In rev-vdW-DF2 the opening holds the atom 4.6 eV more tightly than the perfect sheet does, so getting away costs more than passing.", "rev-vdW-DF2": 0.0}, {"member": "monolayer 1H-WSe₂", "note": "From above the atom relaxes as far as it does from below, so no barrier was found on the way in. What holds it back is the depth of its minimum. In r²SCAN+rVV10 the opening holds the atom 9.7 eV more tightly than the perfect sheet does, so getting away costs more than passing.", "r²SCAN+rVV10": 0.0}, {"member": "monolayer 1H-WS₂", "note": "From above the atom relaxes as far as it does from below, so no barrier was found on the way in. What holds it back is the depth of its minimum. In r²SCAN+rVV10 the opening holds the atom 10.3 eV more tightly than the perfect sheet does, so getting away costs more than passing.", "r²SCAN+rVV10": 0.0}, {"member": "monolayer 1T-PtSe₂", "note": "From above the atom relaxes as far as it does from below, so no barrier was found on the way in. What holds it back is the depth of its minimum. From below, another drop stopped further out, at a height of -1.3 Å and 4.6 eV higher in r²SCAN+rVV10, and the hop in from there wasn't climbed. The finer k-mesh moved r²SCAN+rVV10's binding energy from 10.12 to 10.51 eV, so it probably depends on the cell's size too.", "r²SCAN+rVV10": 0.0}]}, {"quantity": "the atom's binding energy in the deepest minimum that was found at the opening with the sheet's atoms in their places, from the free atom (positive where it binds), in eV", "methods_and_checks": ["Plane-wave PAW DFT in our DFT code, on a neutral, free-standing sheet. r²SCAN+rVV10 (in TaS₂ and NbS₂, rev-vdW-DF2) relaxed the minima and paths, which the learned potential PET-MAD-S 1.6 proposed, and the other functionals are single points at its structures. The barriers are unchecked, as we found no measured one for a metal's passage through a known opening. Against related measurements, mostly on supported sheets or bulk crystals, r²SCAN+rVV10 missed two of our marks. Taking a top under the free atom's energy plus 0.3 eV as passable, it gave 4 of 5 reported outcomes (3 of them inferred with DFT's help), but not the only one that was blocked, Au at bilayer silica. For K on graphene it gave a binding 46% (0.46 eV) stronger, and a height just over 7% lower, than those on graphite, against marks of 25% and 7%. It met our marks on 6 bond lengths in graphene's holes (1.2% off on average; 4 are EXAFS fits of N-doped carbon powders) and on adatoms' sites and magnetism (5 of 6 right, but not Co's site). The search can miss a lower path or minimum. A second one, with other random starts and twice the effort, moved 5 of 58 random cases' barriers by over 0.1 eV: one down by 0.4 eV (53%), and four up by 8 to 14%. Another learned potential led DFT to a barrier over 0.1 eV lower in 2 of 27 (by 4 to 5%), and to such a deeper minimum in 1 of 28 (by 7% of its binding). Cells about twice as large moved 10 barriers by 0.05 eV on average (1.5% of their mean, but 45% of the smallest), and their binding energies by up to 7%, though the cases that depend most on the k-mesh weren't among them. In 4 cases VASP, on the same structures, differed by up to 0.02 eV in the barrier (at most 8%) and up to 0.13 eV in the binding energy (29% of that one)."], "members": [{"member": "monolayer 1H-MoSe₂", "r²SCAN+rVV10": 11.43, "HSE06+rVV10": 11.59, "rev-vdW-DF2": 11.47, "RPBE": 10.66}, {"member": "monolayer 1H-MoS₂", "r²SCAN+rVV10": 12.65, "HSE06+rVV10": 13.05, "rev-vdW-DF2": 12.6, "RPBE": 11.7}, {"member": "monolayer 1H-MoTe₂", "note": "The top is a crossing of two electronic states, and not a smooth saddle. Other functionals would put that crossing elsewhere, so their single points there are probably too low.", "r²SCAN+rVV10": 9.38, "HSE06+rVV10": 9.32, "rev-vdW-DF2": 9.63, "RPBE": 8.94}, {"member": "monolayer 1H-TaS₂", "rev-vdW-DF2": 11.14, "r²SCAN+rVV10": 11.08, "RPBE": 10.43}, {"member": "monolayer 1H-WSe₂", "r²SCAN+rVV10": 11.27, "HSE06+rVV10": 11.51, "rev-vdW-DF2": 11.25, "RPBE": 10.46}, {"member": "monolayer 1H-WS₂", "r²SCAN+rVV10": 12.21, "HSE06+rVV10": 12.48, "rev-vdW-DF2": 12.23, "RPBE": 11.35}, {"member": "monolayer 1T-PtSe₂", "note": "The finer k-mesh moved r²SCAN+rVV10's binding energy from 10.12 to 10.51 eV, so it probably depends on the cell's size too.", "r²SCAN+rVV10": 10.51, "HSE06+rVV10": 10.38, "rev-vdW-DF2": 10.24, "RPBE": 9.58}], "agreement": {"margin": 0.1, "all methods": {"on_each_member's_sign": {"agree": 7, "disagree": 0}, "on_each_pair's_order": {"agree": 19, "disagree": 0, "too_close_to_tell": 2}}, "rev-vdW-DF2 against r²SCAN+rVV10": {"on_each_member's_sign": {"agree": 7, "disagree": 0}, "on_each_pair's_order": {"agree": 21, "disagree": 0}, "mean_difference": 0.00429, "mean_absolute_difference_as_percent_of_the_mean_size": 0.9, "mean_absolute_difference_in_changes_between_members_as_percent_of_their_mean_size": 13.6}, "RPBE against r²SCAN+rVV10": {"on_each_member's_sign": {"agree": 7, "disagree": 0}, "on_each_pair's_order": {"agree": 20, "disagree": 0, "too_close_to_tell": 1}, "mean_difference": -0.773, "mean_absolute_difference_as_percent_of_the_mean_size": 6.9, "mean_absolute_difference_in_changes_between_members_as_percent_of_their_mean_size": 16.1}, "HSE06+rVV10 against r²SCAN+rVV10": {"on_each_member's_sign": {"agree": 6, "disagree": 0}, "on_each_pair's_order": {"agree": 14, "disagree": 0, "too_close_to_tell": 1}, "mean_difference": 0.147, "mean_absolute_difference_as_percent_of_the_mean_size": 1.9, "mean_absolute_difference_in_changes_between_members_as_percent_of_their_mean_size": 17.2}}}]}